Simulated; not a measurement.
{"series": "Loss of NEt2 from Bi(NEt2)Z2 as a radical, in the gas", "what_changes": "the ligand Z, which stays", "about": "These values are gathered from the members' own records, and the series may have further members that aren't given here. A pair of members is compared in the methods that have both. The methods disagree on it if two put it in opposite orders, each by more than any stated margin, and it's otherwise too close to tell if one is within that margin. Signs are counted likewise. A percentage is null where the mean size is within the margin. Agreement between methods doesn't show that they're right.", "quantities": [{"quantity": "the reaction's enthalpy at 298 K, in kJ/mol", "methods_and_checks": ["Single points, in Gaussian bases, on PBE0-D3(BJ) structures, with shared vibrational and spin–orbit terms. CCSD(T) is in a triple-zeta basis, with MP2's correction to quadruple zeta. A member may never have been made. The check that follows covers only the members that are marked as within it. On 36 measured main-group bond enthalpies (nearly all to H, halogens or alkyls, and none of them to Ga or In), ωB97M-V is off by a mean of 10 kJ/mol (3.1%), and passes the marks that were set beforehand."], "members": [{"member": "BiH2(NEt2) (Z = H)", "ωB97M-V": 152.9, "PBE0-D3(BJ)": 148.6, "r²SCAN-D4": 136.8, "ωB97M(2)": 165.4, "CCSD(T)": 165.1}, {"member": "BiMe2(NEt2) (Z = Me)", "ωB97M-V": 170.1, "PBE0-D3(BJ)": 164.1, "r²SCAN-D4": 153.8, "ωB97M(2)": 182.7, "CCSD(T)": 183.4}, {"member": "BiCl2(NEt2) (Z = Cl)", "ωB97M-V": 180.8, "PBE0-D3(BJ)": 178.0, "r²SCAN-D4": 168.8, "ωB97M(2)": 196.1, "CCSD(T)": 196.1}, {"member": "Bi(NEt2)3 (Z = NEt2, diethylamido)", "ωB97M-V": 182.3, "PBE0-D3(BJ)": 174.7, "r²SCAN-D4": 163.3, "ωB97M(2)": 194.2}], "agreement": {"margin": 4.0, "all methods": {"on_each_member's_sign": {"agree": 4, "disagree": 0}, "on_each_pair's_order": {"agree": 5, "disagree": 0, "too_close_to_tell": 1}}, "PBE0-D3(BJ) against ωB97M-V": {"on_each_member's_sign": {"agree": 4, "disagree": 0}, "on_each_pair's_order": {"agree": 5, "disagree": 0, "too_close_to_tell": 1}, "mean_difference": -5.18, "mean_absolute_difference_as_percent_of_the_mean_size": 3.0, "mean_absolute_difference_in_changes_between_members_as_percent_of_their_mean_size": 16.3}, "r²SCAN-D4 against ωB97M-V": {"on_each_member's_sign": {"agree": 4, "disagree": 0}, "on_each_pair's_order": {"agree": 5, "disagree": 0, "too_close_to_tell": 1}, "mean_difference": -15.8, "mean_absolute_difference_as_percent_of_the_mean_size": 9.2, "mean_absolute_difference_in_changes_between_members_as_percent_of_their_mean_size": 21.4}, "ωB97M(2) against ωB97M-V": {"on_each_member's_sign": {"agree": 4, "disagree": 0}, "on_each_pair's_order": {"agree": 5, "disagree": 0, "too_close_to_tell": 1}, "mean_difference": 13.1, "mean_absolute_difference_as_percent_of_the_mean_size": 7.6, "mean_absolute_difference_in_changes_between_members_as_percent_of_their_mean_size": 10.4}, "CCSD(T) against ωB97M-V": {"on_each_member's_sign": {"agree": 3, "disagree": 0}, "on_each_pair's_order": {"agree": 3, "disagree": 0}, "mean_difference": 13.6, "mean_absolute_difference_as_percent_of_the_mean_size": 8.1, "mean_absolute_difference_in_changes_between_members_as_percent_of_their_mean_size": 11.1}}}, {"quantity": "the length of the bond that breaks, in Å", "methods_and_checks": ["Relaxed in PBE0-D3(BJ), in the DFT code. On 33 measured gas-phase bond lengths, PBE0-D3(BJ) is off by a mean of 0.009 Å (0.5%), and passes the marks that were set beforehand."], "members": [{"member": "BiH2(NEt2) (Z = H)", "PBE0-D3(BJ)": 2.14}, {"member": "BiMe2(NEt2) (Z = Me)", "PBE0-D3(BJ)": 2.179}, {"member": "BiCl2(NEt2) (Z = Cl)", "PBE0-D3(BJ)": 2.107}, {"member": "Bi(NEt2)3 (Z = NEt2, diethylamido)", "PBE0-D3(BJ)": 2.153}]}]}